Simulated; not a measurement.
{"film": "HfSi", "face": "HfSi(210)", "precursor": "Hf(N(CH3)2)3Cp", "co_reactants": ["SiH3N(CH3)2"], "abbreviations": {"CpH": "cyclopentadiene, C5H6", "Cp": "cyclopentadienyl, C5H5"}, "about": "A calculated cycle of thermal atomic layer deposition (ALD), in growth on one face of the film itself, so it says nothing of nucleation on another material. Its values are calculated, and use a measurement only where they say so. The precursor and the process may never have been tried, and volatility wasn't calculated. * marks an adsorbed species, (g) a gas and (s) a solid. Formulas show which atoms are joined, and no multiple bonds.", "caveat": "In rev-vdW-DF2's tests of this slab with Cl, CO and an adatom, a finer k-mesh than the energies' moved an energy of adsorption by up to 0.004 eV (0.2%), a wider cell (where the site was the same) by 0.009 eV (0.5%), and more held layers by 0.07 eV (4.1%), where the percentages are of those energies' mean size.", "series": ["Thermal ALD on HfSi(210) with SiH3N(CH3)2, in which the metal's precursor changes", "Thermal ALD on HfSi(210) from Hf(N(CH3)2)3Cp, in which the co-reactant changes", "Thermal ALD from Hf(N(CH3)2)3Cp and SiH3N(CH3)2, in which the film or its face changes"], "conditions": "Hf(N(CH3)2)3Cp at 10 Pa for 2 s, then SiH3N(CH3)2 at 100 Pa for 10 s, each followed by 5 s in vacuum.", "method": {"slab": "The slab was cut from the crystal at rev-vdW-DF2's lattice (a = 6.878, b = 3.778, c = 5.234 Å), and is 6.0 Å thick, with its lowest 42% of atoms held and Si outermost. In rev-vdW-DF2 it had the lowest surface energy of 39 endings of 9 low-index faces that aren't polar, each in its smallest cell, at chemical potentials midway between those of the film's equilibria with its two neighbouring solids.", "dft": "Plane-wave PAW DFT in our DFT code. Each adsorbed fragment and each step was calculated alone on a slab about 11 to 14 Å wide. Learned potentials proposed poses and paths, and rev-vdW-DF2 gave the structures and the adsorbates' harmonic vibrations. r²SCAN+rVV10, optB88-vdW and RPBE are single points on those. optB88-vdW is close kin to rev-vdW-DF2, so their agreement shows little. RPBE has no dispersion, and can leave a molecule unbound on those structures, which acts as a false barrier to its landing, so its kinetics means little for bulky precursors.", "network": "The steps were listed by rule: the loss of each ligand, the scissions of small fragments, chosen transfers of H and of ligands, and the ways to volatile products. A step outside that list may be faster. A metal complex or silane that any of our cycles doses is taken only in the pose in which it lands, even where a step makes it on the face. Some have a form that is lower by 0.2 to about 2 eV, so such a step can be far too slow. A larger ligand breaks down only by the one or two routes that a rough search with the learned potential PET-MAD found easiest, and takes H in one order. That choice matters: for one Ru precursor, adding other cycles' carbon fragments cut the growth 7 to 600 times, and the precursor's own deposition thousands of times.", "rates": "Harmonic transition-state theory, on the adsorbates' own modes less a saddle's lowest, with those under 50 cm⁻¹ raised to that, and ideal gases with their full entropy. There's no tunnelling, and equivalent paths count once. Diffusion and a molecule's landing in its adsorbed state are assumed to have no barrier. An atom joins or leaves a solid, with no barrier, as a bare adatom. On a flat face a lone one usually lies well above the solid, so the last ligand may leave more easily at a real step or island. A metal atom can also do so with one of the face's O, as at a kink, and in a further run with one halogen. Either can give etching, which may or may not be real. Where DFT's layers of a compound film's own elements, or of Al or Zn, gather into islands, atoms also pass straight between those and the solids, which can speed etching as well as growth, though a step's values are a lone adatom's. Other atoms first have to leave theirs.", "simulation": "Our own mean-field rate equations, with 15 sites a nm² and nothing fitted to measurements, ran from the clean face for up to 100 cycles. Residues can go on building up for thousands, so even a growth that isn't marked as still changing may later fall, or stop. By-products never return, one with a metal, Si or B but no C or H leaves no faster than its vapour pressure in that functional allows (where it isn't also a reactant, and the calculated solids and 100 Pa of O2 can make it up; RPBE's is often many powers of ten above the others', and can give false etching), and the face keeps its structure. In a cycle, residues stay on top and block the face, and a solid that their chemical potentials favour is only noted. The precursor was also run by itself, on the steps that all its cycles on this face share, and once more with its metal's carbides, nitrides, oxides and phosphides free to grow and one atomic layer of the film within reach. Any carbon of its own can also become graphite, with no barrier, in a third such run, and in no other. In those three its own O, and its N except on a nitride, are crowded as its other fragments are. No other solid has a surface of its own, so the model can miss the growth of an oxide that ends a real window. The cycles ended sooner only where they repeated exactly, or were very slow to integrate. Any others are marked as still changing if their deposit varied by over 5% plus 0.005 atoms a nm² in the last 30, unless they swing. A swing's mean can depend on the time steps. The metal and each calculated compound of the film's two elements can grow, with no barrier to nucleation or to mixing, though a bare metal atom reaches a compound only through its pure solid, and one atomic layer of the earlier film can react in each cycle, or in the whole of a reactant's run by itself. Many windows rest on that depth. Si or B that nothing takes up stays adsorbed, so its dose limits itself by assumption. Bare foreign adatoms that are under 1e-20 a site name no solid, unless the face also holds islands of them, or bare carbon chains.", "crowding": "A fragment's binding weakens as in DFT's layers of it, or of one with the same two or more atoms other than H, and steeply beyond the densest, which a small cell can make too sharp for a large ligand. Any other, and NH3, is raised by the layer's spreading pressure times its van der Waals footprint, and if it's volatile by at most its binding. Any attraction in DFT's layers is left out, unless single atoms gather into islands. A gas with a calculated vapour pressure counts as volatile above 1e-4 Pa, a sharp switch that can itself start or stop the growth. Only this cycle's own layers lend their curves, so another cycle on this face may crowd the same fragment differently. A molecule that may lie on top of the layer takes almost no room, so one that evaporates slowly can pile up past a layer. A metal complex's saddle is raised as its reactants are, and any other by the mean of its two sides. There are no hydrogen bonds between unlike species, so NH3 and H2O are hindered too much. In 5678 of our rev-vdW-DF2 calculations of a fragment or a saddle in a layer of another, made after this rule was chosen, the mean rise was 0.52 eV, and 0.80 eV by this rule, whose mean error was 0.50 eV (77% of the rises' mean size). 40% of those layers were of O, CO, Cl or F, and 75% on pure metals. A full layer can jam, since a step's products need their whole size in it, which can give a false lack of growth. Growth can be very sensitive to those sizes: making one residue 7% smaller cut one cycle's a hundredfold, and giving fragments that differ only in H their own sizes, in place of one, moved some onsets by over 200 K, in several functionals alike. The model also assumes that H crowds only H, that bare metal atoms crowd only each other, that a co-reactant's own O, N, halogen, Si, B, Al or Zn species crowd only each other (but for O beside a halide or oxide precursor), and that all the rest crowd each other. In DFT's layers those groups do crowd each other. The assumption stands in for a real layer's defects and for reactions on top of it, so the groups' amounts can add up to more than a real face holds. One further run has a single group. Where a layer was calculated in two cells, and its lone fragment binds more strongly in the wider one than in the narrower, that gain is left out, as is any smaller repulsion."}, "checks_against_measurements": ["This model missed our pass mark against published processes (70% of each outcome right, and temperatures within 50 K, better than guessing their median and 75% in order). So did an earlier version, whose cases guided its changes. It ran at its own doses, on flat faces, and is fitted to no case, but wasn't built blind to any. Growth counted, self-limited or not, at any temperature that the paper tried, unless one foreign solid stayed favoured. The figures are rev-vdW-DF2's. Its new cases are too few for a pass. Of 6 processes that grew the metal, it grew it in 3, but all of those are just old cases with one more dose. In 6 that grew an oxide or a nitride, it grew no metal, but nothing else either. For 7 precursors, its temperatures of decomposition were a mean 219 K from the published ones (42% of the absolute temperature; +162 K with its sign), or 120 K (23%; +40 K) if their carbon can become graphite, against 85 K for guessing their median. Many of the published ones are only upper bounds, and one is disputed. On the old cases, which are no test of the changes, it grew the metal in 19 of the 24 that did (RPBE in 4, and rev-vdW-DF2 in 2 if every adsorbate crowds every other), and wrongly in 3 of the 11 that didn't. It was off by 78 K (16%; +58 K) in 18 lowest reported temperatures of growth, against 47 K for guessing, and by 267 K (50%; +255 K) in 8 of decomposition, or 126 K (24%; +37 K) with graphite, against 86 K. Temperatures outside 50 to 650 °C count as those ends, and without graphite 9 of the 15 precursors didn't decompose below 650 °C. Most of the processes that grew the metal burn the ligands of Ru, Rh or Ir, and none confirms the model's growth from a chloride, or of a silicide or an aluminide.", "The model also missed our pass mark on published processes for Co, Cu, Ni, Pt, W and four nitrides, with no silicide or aluminide among them. They were listed beforehand, but the model was then changed after runs on closely related cycles, and a few weren't calculated. In rev-vdW-DF2 it grew the metal in 13 of 15 that did (7 if every adsorbate crowds every other, and 4 in RPBE), though two of those were only a Cu precursor's own decomposition. The count stayed at 13 until more of nitrogen's steps were added, which made it 14, but that came after these results had been seen, so the gain is no test. It grew the metal in just 2 of 12 more that had been set aside as poorer tests. It grew a conducting nitride in 2 of 10 that did, and only from 450 °C. Of 28 that gave an oxide, another nitride or nothing, it wrongly grew the conductor in 11 (4 with that crowding), and nothing in 14. With O₂ or O₃ as the only co-reactant, all 12 processes of Co, Cu, Ni and W really gave oxides, but it gave the metal in 7. It was off by a mean 122 K (23% of the absolute temperature; +89 K with its sign) in 11 lowest reported temperatures of growth, most of all on the nitrides, against 79 K for guessing their median. In 11 temperatures of decomposition, many only bounds and none on Cu or Ni, it was off by 264 K (51%; +264 K), or 135 K (26%; +84 K) with graphite, against 66 K. Those figures count as 650 °C the 2 that didn't grow below that, and the 7 that didn't decompose (1 with graphite).", "Against the tabulated enthalpies of 26 whole reactions of 12 precursors (halides, carbonyls and RuO₄), for each molecule of precursor, the mean absolute error was 1.57 eV (47% of the mean size) in rev-vdW-DF2, 1.59 (47%) in r²SCAN+rVV10, 1.94 (57%) in optB88-vdW and 1.76 (52%) in RPBE. Every one was too far uphill in every method, so the methods' spread doesn't show this error. VASP repeated three of them in all but RPBE, and was a further 0.05 to 0.36 eV uphill (2% to 13% of the error). In rev-vdW-DF2, 93 differences between them of over 0.3 eV (5.1 on average) were 15% off, and 95% had the right sign. So rev-vdW-DF2 missed our pass mark (0.5 eV and 15%). For 3 that burn two precursors' ligands, the mean absolute error was 5.53 eV (8.9% of the mean size) in rev-vdW-DF2, 4.46 (7.1%) in r²SCAN+rVV10, 5.67 (9.1%) in optB88-vdW and 4.88 (7.8%) in RPBE. So rev-vdW-DF2 missed our pass mark (the same).", "Against 15 barriers of small molecules on Ru, Rh, Ir and NiAl, derived from measurements (three are those of functionals that match molecular beams, one of them RPBE), the mean absolute error was 0.41 eV (46% of the mean size) in rev-vdW-DF2, 0.50 (55%) in r²SCAN+rVV10, 0.35 (39%) in optB88-vdW and 0.16 (18%) in RPBE. On average rev-vdW-DF2 put the 7 from the gas 0.56 eV (77%) too low, the 5 splittings on the surface 0.29 eV (31%) too low and the 3 recombinations 0.28 eV (22%) too high. In rev-vdW-DF2, 29 differences between them of over 0.2 eV (0.87 on average) were 58% off, and 86% had the right sign. So rev-vdW-DF2 missed our pass mark (0.2 eV and 25%, with differences under 50% off and 85% right in sign). RPBE met it. Trends between faces are barely tested. No measured case had a halogen, a precursor or a large ligand, or was on Mo or a silicide.", "Against 9 binding energies of H, O and small molecules on Ru, Rh and Ir, derived from measurements, the mean absolute error was 0.33 eV (29% of the mean size) in rev-vdW-DF2, 0.49 (43%) in r²SCAN+rVV10, 0.33 (29%) in optB88-vdW and 0.29 (25%) in RPBE. In rev-vdW-DF2, all of them were too strong. RPBE's error is mostly that of NH₃ and two alkanes, which it binds too weakly or not at all. In rev-vdW-DF2, 7 differences between them of over 0.2 eV (0.61 on average) were 25% off, and 100% had the right sign. So rev-vdW-DF2 missed our pass mark (0.2 eV and 25%, with differences under 50% off and 85% right in sign). Trends between faces are barely tested. No measured case had a halogen, a precursor or a large ligand, or was on Mo or a compound."], "this_network": {"fragments": 87, "steps": {"with a saddle": 126, "with no saddle on their lowest proposed path": 2, "with an estimated top": 4}, "layers": 18}, "how_steps_are_given": "Each functional's list is the reaction energy and the barrier (electronic, in eV), and log10 of the rate constant per second at 200, 300 and 400 °C. All are for the bare face, and count from reactants that lie apart, so crowding changes them. A rate is the constant times each reactant's coverage, and a landing's is for one site at its dose's pressure. The bonds and the prefactor are rev-vdW-DF2's, and the prefactor goes with the electronic barrier at 300 °C. The lists of fastest steps rank only scissions, chosen transfers and desorption, and not additions or most other reverse steps, which may be faster.", "cycle": {"simulation": "rev-vdW-DF2's at 400 °C", "outcome": "no growth of HfSi, with solid SiC favoured", "route": "A closed route for one unit of film, which doesn't run at any useful rate. It's pieced together from the commonest steps in any of that simulation's cycles, with a preference for taking up a co-reactant and for ordinary by-products.", "net": {"reaction": "Hf(N(CH3)2)3Cp(g) + SiH3N(CH3)2(g) → HfSi(s) + CH3NCH2(g) + 4 C2H4(g) + 3 HCN(g) + 4 H2(g)", "electronic energy, and free energy at 200, 300 and 400 °C with each gas at 1 bar, in eV": {"rev-vdW-DF2": [9.62, 1.6, 0.17, -1.26], "r²SCAN+rVV10": [10.54, 2.52, 1.09, -0.34], "optB88-vdW": [9.62, 1.6, 0.17, -1.26], "RPBE": [7.53, -0.49, -1.92, -3.35]}, "agreement": "The functionals disagree on the sign at 300 °C, where they differ by up to 3.01 eV, or 359% of its mean size."}, "doses": [{"dose": "Hf(N(CH3)2)3Cp", "sum": "Hf(N(CH3)2)3Cp(g) + 5 C2* + Si* → HfSi(s) + 3 CHCHCHC* + 3 CHCHC* + 4 H2(g) + 3 N*", "steps": [{"step": "Hf(N(CH3)2)3Cp(g) → Hf(N(CH3)2)3(Cp)*", "rev-vdW-DF2": [-1.62, 0.0, 3.6, 3.6, 3.5], "r²SCAN+rVV10": [-1.8, 0.0, 3.6, 3.6, 3.5], "optB88-vdW": [-1.76, 0.0, 3.6, 3.6, 3.5], "RPBE": [0.55, 0.55, -10.7, -9.4, -8.6]}, {"step": "Hf(N(CH3)2)3(Cp)* → Hf(N(CH3)2)3* + (Cp)*", "note": "Its top is the highest of several saddles.", "rev-vdW-DF2": [-1.59, 0.48, 7.8, 8.7, 9.3], "r²SCAN+rVV10": [-1.55, 0.48, 7.8, 8.7, 9.3], "optB88-vdW": [-1.5, 0.46, 8.0, 8.9, 9.5], "RPBE": [-1.31, 0.61, 6.4, 7.5, 8.3], "bonds_at_the_saddle": "Hf–C 2.45 Å", "log10_prefactor": 12.9}, {"step": "Hf(N(CH3)2)3* → Hf(N(CH3)2)2* + N(CH3)2*", "rev-vdW-DF2": [0.84, 1.38, -0.5, 2.0, 3.8], "r²SCAN+rVV10": [0.99, 1.57, -2.6, 0.3, 2.4], "optB88-vdW": [0.89, 1.34, -0.1, 2.4, 4.1], "RPBE": [0.78, 1.11, 2.3, 4.4, 5.8], "bonds_at_the_saddle": "Hf–N 3.79 Å", "log10_prefactor": 14.1}, {"step": "Hf(N(CH3)2)2* → Hf(CH3NCH2)(N(CH3)2)* + H*", "rev-vdW-DF2": [0.06, 0.65, 7.2, 8.2, 8.9], "r²SCAN+rVV10": [0.03, 0.69, 6.7, 7.8, 8.5], "optB88-vdW": [0.06, 0.69, 6.8, 7.8, 8.6], "RPBE": [0.14, 0.75, 6.1, 7.3, 8.1], "bonds_at_the_saddle": "C–H 1.56 Å", "log10_prefactor": 13.9}, {"step": "Hf(CH3NCH2)(N(CH3)2)* → Hf(N(CH3)2)* + CH3NCH2*", "rev-vdW-DF2": [1.18, 1.65, -3.5, -0.4, 1.8], "r²SCAN+rVV10": [1.4, 1.91, -6.2, -2.7, -0.2], "optB88-vdW": [1.33, 1.68, -3.8, -0.6, 1.6], "RPBE": [1.46, 1.46, -3.0, -0.3, 1.7], "bonds_at_the_saddle": "Hf–N 3.72 Å", "log10_prefactor": 14.1}, {"step": "(Cp)* → cyclo[CCHCHCHCH]* + H*", "rev-vdW-DF2": [0.02, 1.38, -0.3, 1.9, 3.5], "r²SCAN+rVV10": [-0.01, 1.49, -1.5, 0.9, 2.7], "optB88-vdW": [0.13, 1.5, -1.7, 0.8, 2.6], "RPBE": [0.35, 1.67, -3.5, -0.7, 1.3], "bonds_at_the_saddle": "C–H 1.59 Å", "log10_prefactor": 14.0}, {"step": "cyclo[CCHCHCHCH]* → CHCHCHCHC*", "rev-vdW-DF2": [0.33, 1.84, -5.3, -2.0, 0.4], "r²SCAN+rVV10": [0.29, 1.92, -6.0, -2.6, -0.2], "optB88-vdW": [0.33, 1.85, -5.3, -2.0, 0.3], "RPBE": [0.52, 1.93, -6.1, -2.7, -0.3], "bonds_at_the_saddle": "C–C 2.06 Å", "log10_prefactor": 14.2}, {"step": "CHCHCHCHC* → CHCHCHC* + CH*", "rev-vdW-DF2": [0.11, 1.11, 1.9, 3.9, 5.2], "r²SCAN+rVV10": [0.07, 1.13, 1.7, 3.7, 5.1], "optB88-vdW": [0.1, 1.11, 1.8, 3.8, 5.2], "RPBE": [0.13, 1.18, 1.1, 3.2, 4.7], "bonds_at_the_saddle": "C–C 2.24 Å", "log10_prefactor": 13.6}, {"step": "Hf(N(CH3)2)* → Hf(CH3NCH2)* + H*", "rev-vdW-DF2": [0.21, 0.85, 6.1, 7.5, 8.5], "r²SCAN+rVV10": [0.22, 0.9, 5.6, 7.1, 8.1], "optB88-vdW": [0.23, 0.85, 6.2, 7.6, 8.5], "RPBE": [0.03, 0.59, 8.9, 9.8, 10.5], "bonds_at_the_saddle": "C–H 1.64 Å", "log10_prefactor": 15.0}, {"step": "Hf(CH3NCH2)* → Hf* + CH3NCH2*", "rev-vdW-DF2": [1.04, 1.27, -1.5, 0.9, 2.5], "r²SCAN+rVV10": [1.3, 1.51, -4.0, -1.3, 0.7], "optB88-vdW": [1.11, 1.31, -2.0, 0.5, 2.2], "RPBE": [1.51, 1.75, -6.6, -3.4, -1.1], "bonds_at_the_saddle": "Hf–N 3.95 Å", "log10_prefactor": 12.0}, {"step": "N(CH3)2* → CH3NCH2* + H*", "rev-vdW-DF2": [0.18, 0.87, 4.3, 5.6, 6.6], "r²SCAN+rVV10": [0.19, 0.95, 3.5, 5.0, 6.0], "optB88-vdW": [0.33, 0.95, 3.4, 4.9, 6.0], "RPBE": [0.66, 1.19, 0.9, 2.8, 4.2], "bonds_at_the_saddle": "C–H 1.74 Å", "log10_prefactor": 13.3}, {"step": "CH3NCH2* → CH3NCH* + H*", "times": "3", "rev-vdW-DF2": [0.09, 0.56, 8.5, 9.3, 9.9], "r²SCAN+rVV10": [0.09, 0.59, 8.2, 9.1, 9.7], "optB88-vdW": [0.06, 0.58, 8.2, 9.1, 9.8], "RPBE": [0.17, 0.65, 7.5, 8.6, 9.3], "bonds_at_the_saddle": "C–H 1.64 Å", "log10_prefactor": 14.3}, {"step": "CH3NCH* → CH3N* + CH*", "times": "3", "rev-vdW-DF2": [-0.93, 0.99, 3.5, 5.2, 6.5], "r²SCAN+rVV10": [-1.05, 1.03, 3.0, 4.9, 6.1], "optB88-vdW": [-0.97, 0.98, 3.5, 5.3, 6.5], "RPBE": [-0.9, 2.5, 4.4, 5.8], "bonds_at_the_saddle": "C–N 2.01 Å", "log10_prefactor": 13.9}, {"step": "CH3N* → CH2N* + H*", "times": "3", "rev-vdW-DF2": [0.92, 4.2, 5.7, 6.7], "r²SCAN+rVV10": [0.62, 0.99, 3.5, 5.0, 6.2], "optB88-vdW": [0.6, 0.99, 3.5, 5.0, 6.2], "RPBE": [0.74, 2.5, 4.3, 5.5], "bonds_at_the_saddle": "C–H 1.73 Å", "log10_prefactor": 13.7}, {"step": "CH2N* → HCN* + H*", "times": "3", "rev-vdW-DF2": [0.64, 1.17, 2.4, 4.4, 5.7], "r²SCAN+rVV10": [0.63, 1.28, 1.2, 3.4, 4.9], "optB88-vdW": [0.73, 1.21, 2.0, 4.0, 5.4], "RPBE": [0.77, 1.21, 2.0, 4.0, 5.4], "bonds_at_the_saddle": "C–H 1.55 Å", "log10_prefactor": 14.7}, {"step": "HCN* → CH* + N*", "times": "3", "rev-vdW-DF2": [-0.86, 0.77, 5.2, 6.6, 7.6], "r²SCAN+rVV10": [-0.93, 0.84, 4.5, 6.0, 7.1], "optB88-vdW": [-0.98, 0.7, 5.9, 7.2, 8.1], "RPBE": [-0.84, 0.79, 5.1, 6.5, 7.5], "bonds_at_the_saddle": "C–N 2.03 Å", "log10_prefactor": 13.4}, {"step": "C2* + H* → CHC*", "times": "5", "rev-vdW-DF2": [-0.2, 0.82, 4.8, 6.3, 7.4], "r²SCAN+rVV10": [-0.22, 0.89, 4.1, 5.7, 6.9], "optB88-vdW": [-0.2, 0.8, 5.0, 6.5, 7.5], "RPBE": [-0.35, 0.82, 4.8, 6.3, 7.4], "bonds_at_the_saddle": "C–H 1.87 Å", "log10_prefactor": 13.5}, {"step": "CHC* + CH* → CHCHC*", "times": "5", "rev-vdW-DF2": [-0.7, 0.97, 2.8, 4.6, 5.9], "r²SCAN+rVV10": [-0.64, 1.12, 1.2, 3.3, 4.8], "optB88-vdW": [-0.69, 0.97, 2.8, 4.6, 5.9], "RPBE": [-0.67, 0.95, 3.0, 4.8, 6.1], "bonds_at_the_saddle": "C–C 2.09 Å", "log10_prefactor": 13.2}, {"step": "CHCHC* + CH* → CHCHCHC*", "times": "2", "rev-vdW-DF2": [-0.25, 1.06, 1.4, 3.4, 4.8], "r²SCAN+rVV10": [-0.22, 1.21, -0.2, 2.1, 3.7], "optB88-vdW": [-0.21, 1.07, 1.3, 3.3, 4.7], "RPBE": [-0.33, 1.11, 0.9, 3.0, 4.5], "bonds_at_the_saddle": "C–C 2.10 Å", "log10_prefactor": 12.7}, {"step": "2 H* → H2*", "times": "4", "rev-vdW-DF2": [0.09, 0.67, 6.5, 7.7, 8.6], "r²SCAN+rVV10": [0.1, 0.71, 6.1, 7.4, 8.3], "optB88-vdW": [0.05, 0.66, 6.6, 7.8, 8.6], "RPBE": [-0.03, 0.62, 7.1, 8.2, 9.0], "bonds_at_the_saddle": "H–H 1.29 Å", "log10_prefactor": 13.6}, {"step": "H2* → H2(g)", "times": "4", "rev-vdW-DF2": [0.38, 0.38, 11.0, 11.6, 11.9], "r²SCAN+rVV10": [0.44, 0.44, 10.4, 11.1, 11.5], "optB88-vdW": [0.37, 0.37, 11.2, 11.7, 12.1], "RPBE": [0.18, 0.18, 13.0, 13.1, 13.1], "log10_prefactor": 14.9}, {"step": "Hf* → Hf(s)", "reaction_energy_eV": {"rev-vdW-DF2": -1.46, "r²SCAN+rVV10": -1.71, "optB88-vdW": -1.49, "RPBE": -1.51}}, {"step": "Hf(s) + Si* → HfSi(s)", "reaction_energy_eV": {"rev-vdW-DF2": -1.74, "r²SCAN+rVV10": -1.95, "optB88-vdW": -1.7, "RPBE": -1.73}}]}, {"dose": "SiH3N(CH3)2", "sum": "SiH3N(CH3)2(g) + 3 CHCHCHC* + 3 CHCHC* + 3 N* → CH3NCH2(g) + 4 C2H4(g) + 3 HCN(g) + 5 C2* + Si*", "steps": [{"step": "SiH3N(CH3)2(g) → SiH3N(CH3)2*", "rev-vdW-DF2": [-1.79, 0.0, 5.0, 4.9, 4.9], "r²SCAN+rVV10": [-1.91, 0.0, 5.0, 4.9, 4.9], "optB88-vdW": [-1.76, 0.0, 5.0, 4.9, 4.9], "RPBE": [-0.61, 0.0, 5.0, 4.1, 3.5]}, {"step": "SiH3N(CH3)2* → SiH2N(CH3)2* + H*", "rev-vdW-DF2": [-0.23, 0.1, 12.8, 12.9, 12.9], "r²SCAN+rVV10": [-0.25, 0.13, 12.4, 12.6, 12.7], "optB88-vdW": [-0.17, 0.12, 12.6, 12.7, 12.8], "RPBE": [-0.15, 0.12, 12.6, 12.7, 12.8], "bonds_at_the_saddle": "Si–H 2.04 Å", "log10_prefactor": 13.8}, {"step": "SiH2N(CH3)2* → SiHN(CH3)2* + H*", "rev-vdW-DF2": [0.05, 0.29, 10.9, 11.3, 11.6], "r²SCAN+rVV10": [0.11, 0.35, 10.2, 10.8, 11.2], "optB88-vdW": [0.06, 0.32, 10.5, 11.0, 11.4], "RPBE": [0.08, 0.3, 10.7, 11.2, 11.5], "bonds_at_the_saddle": "Si–H 2.07 Å", "log10_prefactor": 13.8}, {"step": "SiHN(CH3)2* → SiN(CH3)2* + H*", "rev-vdW-DF2": [0.22, 0.56, 7.8, 8.8, 9.5], "r²SCAN+rVV10": [0.31, 0.68, 6.6, 7.8, 8.6], "optB88-vdW": [0.26, 0.61, 7.4, 8.4, 9.1], "RPBE": [0.33, 0.66, 6.9, 8.0, 8.8], "bonds_at_the_saddle": "Si–H 2.10 Å", "log10_prefactor": 13.7}, {"step": "SiN(CH3)2* → N(CH3)2* + Si*", "rev-vdW-DF2": [0.33, 0.82, 5.3, 6.7, 7.8], "r²SCAN+rVV10": [0.32, 0.93, 4.1, 5.8, 7.0], "optB88-vdW": [0.34, 0.83, 5.1, 6.6, 7.7], "RPBE": [0.1, 0.76, 5.9, 7.2, 8.2], "bonds_at_the_saddle": "N–Si 2.78 Å", "log10_prefactor": 13.9}, {"step": "CHCHCHC* → CHCHC* + CH*", "times": "3", "rev-vdW-DF2": [0.25, 1.31, -0.2, 2.1, 3.7], "r²SCAN+rVV10": [0.22, 1.42, -1.5, 1.1, 2.9], "optB88-vdW": [0.21, 1.28, 0.1, 2.4, 4.0], "RPBE": [0.33, 1.44, -1.6, 0.9, 2.8], "bonds_at_the_saddle": "C–C 2.10 Å", "log10_prefactor": 13.6}, {"step": "N(CH3)2* → CH3NCH2* + H*", "values": "as above"}, {"step": "CH3NCH2* → CH3NCH2(g)", "rev-vdW-DF2": [1.7, 1.7, 0.5, 3.5, 5.6], "r²SCAN+rVV10": [1.79, 1.79, -0.5, 2.7, 4.9], "optB88-vdW": [1.64, 1.64, 1.0, 4.0, 6.0], "RPBE": [0.64, 0.64, 11.8, 12.8, 13.1], "log10_prefactor": 18.4}, {"step": "CHCHC* → CHC* + CH*", "times": "6", "rev-vdW-DF2": [0.7, 1.68, -3.4, -0.3, 1.8], "r²SCAN+rVV10": [0.64, 1.76, -4.2, -1.1, 1.2], "optB88-vdW": [0.69, 1.66, -3.2, -0.2, 1.9], "RPBE": [0.67, 1.62, -2.7, 0.2, 2.2], "bonds_at_the_saddle": "C–C 2.09 Å", "log10_prefactor": 14.4}, {"step": "CHC* → C2* + H*", "times": "2", "rev-vdW-DF2": [0.2, 1.01, 3.7, 5.4, 6.6], "r²SCAN+rVV10": [0.22, 1.11, 2.7, 4.5, 5.9], "optB88-vdW": [0.2, 1.0, 3.8, 5.5, 6.7], "RPBE": [0.35, 1.17, 2.1, 4.0, 5.4], "bonds_at_the_saddle": "C–H 1.87 Å", "log10_prefactor": 14.3}, {"step": "CH* → C* + H*", "times": "6", "rev-vdW-DF2": [0.78, 1.69, -3.8, -0.9, 1.2], "r²SCAN+rVV10": [0.95, 1.84, -5.4, -2.1, 0.1], "optB88-vdW": [0.75, 1.73, -4.2, -1.2, 0.9], "RPBE": [1.01, 1.78, -4.7, -1.6, 0.6], "bonds_at_the_saddle": "C–H 1.79 Å", "log10_prefactor": 14.0}, {"step": "CHC* + H* → CH2C*", "times": "4", "rev-vdW-DF2": [0.47, 8.1, 9.0, 9.6], "r²SCAN+rVV10": [-0.55, 7.1, 8.2, 8.9], "optB88-vdW": [-0.65, 0.48, 8.1, 9.0, 9.6], "RPBE": [-0.74, 0.47, 8.2, 9.1, 9.7], "bonds_at_the_saddle": "C–H 1.67 Å", "log10_prefactor": 13.2}, {"step": "CH2C* + H* → CH2CH*", "times": "4", "rev-vdW-DF2": [-0.22, 0.62, 6.6, 7.7, 8.5], "r²SCAN+rVV10": [-0.26, 0.67, 6.1, 7.3, 8.2], "optB88-vdW": [-0.21, 0.65, 6.3, 7.5, 8.4], "RPBE": [-0.28, 0.61, 6.7, 7.8, 8.6], "bonds_at_the_saddle": "C–H 1.73 Å", "log10_prefactor": 13.2}, {"step": "CH2CH* + H* → C2H4*", "times": "4", "rev-vdW-DF2": [0.14, 0.88, 4.1, 5.8, 6.9], "r²SCAN+rVV10": [0.18, 0.95, 3.4, 5.1, 6.4], "optB88-vdW": [0.04, 0.87, 4.2, 5.8, 7.0], "RPBE": [-0.18, 0.83, 4.6, 6.2, 7.3], "bonds_at_the_saddle": "C–H 1.66 Å", "log10_prefactor": 13.5}, {"step": "C2H4* → C2H4(g)", "times": "4", "rev-vdW-DF2": [0.83, 0.83, 7.2, 8.6, 9.5], "r²SCAN+rVV10": [0.89, 0.89, 6.6, 8.1, 9.1], "optB88-vdW": [0.85, 0.85, 7.0, 8.4, 9.3], "RPBE": [0.27, 0.27, 13.0, 13.1, 13.1], "log10_prefactor": 15.9}, {"step": "CH* + N* → HCN*", "times": "3", "rev-vdW-DF2": [0.86, 1.64, -4.4, -1.4, 0.8], "r²SCAN+rVV10": [0.93, 1.76, -5.8, -2.5, -0.2], "optB88-vdW": [0.98, 1.68, -4.9, -1.8, 0.4], "RPBE": [0.84, 1.63, -4.3, -1.3, 0.8], "bonds_at_the_saddle": "C–N 2.03 Å", "log10_prefactor": 13.0}, {"step": "HCN* → HCN(g)", "times": "3", "rev-vdW-DF2": [1.78, 1.78, -1.5, 1.7, 4.0], "r²SCAN+rVV10": [1.94, 1.94, -3.2, 0.4, 2.8], "optB88-vdW": [1.68, 1.68, -0.4, 2.6, 4.7], "RPBE": [0.96, 0.96, 7.3, 9.0, 10.2], "log10_prefactor": 17.4}, {"step": "2 C* → C2*", "times": "3", "rev-vdW-DF2": [-0.84, 0.83, 4.7, 6.2, 7.3], "r²SCAN+rVV10": [0.84, 4.5, 6.1, 7.2], "optB88-vdW": [-0.7, 0.85, 4.5, 6.1, 7.1], "RPBE": [0.67, 6.4, 7.6, 8.4], "bonds_at_the_saddle": "C–C 2.42 Å", "log10_prefactor": 13.5}]}]}, "competing_reactions": {"fastest_steps_of_each_reactant_and_ligand": {"Hf(N(CH3)2)3(Cp)*": [{"step": "Hf(N(CH3)2)3(Cp)* → Hf(N(CH3)2)3* + (Cp)*", "values": "as above"}, {"step": "Hf(N(CH3)2)3(Cp)* → Hf(N(CH3)2)2(Cp)* + N(CH3)2*", "note": "Its top is the highest of several saddles.", "rev-vdW-DF2": [-1.54, 0.35, 8.0, 8.7, 9.2], "r²SCAN+rVV10": [-1.56, 0.35, 8.0, 8.7, 9.2], "optB88-vdW": [-1.45, 0.37, 7.8, 8.5, 9.0], "RPBE": [-1.14, 0.63, 5.0, 6.2, 7.1], "bonds_at_the_saddle": "Hf–N 3.20 Å", "log10_prefactor": 11.8}, {"step": "Hf(N(CH3)2)3(Cp)* → Hf(cyclo[CCHCHCHCH])(N(CH3)2)3* + H*", "rev-vdW-DF2": [-1.24, 0.72, 6.7, 7.7, 8.5], "r²SCAN+rVV10": [-1.21, 0.78, 6.1, 7.3, 8.1], "optB88-vdW": [-1.05, 0.81, 5.7, 7.0, 7.8], "RPBE": [-0.39, 1.14, 2.2, 4.0, 5.3], "bonds_at_the_saddle": "C–H 1.50 Å", "log10_prefactor": 14.1}, {"step": "Hf(N(CH3)2)3(Cp)* → Hf(N(CH3)2)3Cp(g)", "rev-vdW-DF2": [1.62, 1.62, 4.2, 7.1, 9.1], "r²SCAN+rVV10": [1.8, 1.8, 2.3, 5.5, 7.7], "optB88-vdW": [1.76, 1.76, 2.7, 5.8, 8.0], "RPBE": [-0.55, 0.0, 13.0, 13.1, 13.1], "log10_prefactor": 21.3}], "SiH3N(CH3)2*": [{"step": "SiH3N(CH3)2* → SiH2N(CH3)2* + H*", "values": "as above"}, {"step": "SiH3N(CH3)2* → N(CH3)2* + SiH3*", "rev-vdW-DF2": [0.16, 7.3, 8.3, 9.0], "r²SCAN+rVV10": [0.2, 0.63, 6.7, 7.8, 8.6], "optB88-vdW": [0.16, 0.63, 6.7, 7.8, 8.5], "RPBE": [-0.01, 0.65, 6.5, 7.6, 8.4], "bonds_at_the_saddle": "N–Si 2.40 Å", "log10_prefactor": 13.3}, {"step": "SiH3N(CH3)2* → SiH3N(CH3)2(g)", "rev-vdW-DF2": [1.79, 1.79, 0.3, 3.4, 5.7], "r²SCAN+rVV10": [1.91, 1.91, -0.9, 2.5, 4.8], "optB88-vdW": [1.76, 1.76, 0.6, 3.7, 5.9], "RPBE": [0.61, 0.61, 12.9, 13.1, 13.1], "log10_prefactor": 19.2}], "N(CH3)2*": [{"step": "N(CH3)2* → CH3NCH2* + H*", "values": "as above"}], "(Cp)*": [{"step": "(Cp)* → cyclo[CCHCHCHCH]* + H*", "values": "as above"}]}, "the_precursor_alone": {"about": "One dose and purge of the precursor on the clean face at 400 °C, in rev-vdW-DF2's simulation.", "gases_given_off_less_taken_up_per_nm2": {"H2(g)": 7.7, "Hf(N(CH3)2)3Cp(g)": -0.81, "HCN(g)": 0.13, "CH3NCH2(g)": 0.015, "HN(CH3)2(g)": 0.0057}, "left_on_each_nm2": {"C2*": 2.4, "N*": 2.3, "Hf(cyclo[CCHCHCHCH])*": 0.46, "CHCHC*": 0.41, "CHCHCHC*": 0.091}, "one_of_its_routes": "Hf(N(CH3)2)3Cp(g) → Hf(cyclo[CCHCHCHCH])* + 3 HCN(g) + 8 H2(g) + 3/2 C2*", "steps": [{"step": "Hf(N(CH3)2)3Cp(g) → Hf(N(CH3)2)3(Cp)*", "values": "as above"}, {"step": "Hf(N(CH3)2)3(Cp)* → Hf(N(CH3)2)2(Cp)* + N(CH3)2*", "values": "as above"}, {"step": "Hf(N(CH3)2)2(Cp)* → Hf(N(CH3)2)(Cp)* + N(CH3)2*", "rev-vdW-DF2": [0.41, 2.4, 4.4, 5.7], "r²SCAN+rVV10": [0.54, 1.22, 0.9, 3.2, 4.7], "optB88-vdW": [0.43, 1.05, 2.7, 4.6, 6.0], "RPBE": [0.01, 0.88, 4.5, 6.1, 7.2], "bonds_at_the_saddle": "Hf–N 3.20 Å", "log10_prefactor": 13.9}, {"step": "Hf(N(CH3)2)(Cp)* → Hf(Cp)* + N(CH3)2*", "rev-vdW-DF2": [1.02, 1.66, -4.0, -1.0, 1.2], "r²SCAN+rVV10": [1.18, 1.72, -4.7, -1.5, 0.7], "optB88-vdW": [1.02, 1.61, -3.4, -0.5, 1.6], "RPBE": [0.74, 1.42, -1.5, 1.1, 3.0], "bonds_at_the_saddle": "Hf–N 3.34 Å", "log10_prefactor": 13.6}, {"step": "Hf(Cp)* → Hf(cyclo[CCHCHCHCH])* + H*", "rev-vdW-DF2": [0.33, 0.95, 3.8, 5.4, 6.4], "r²SCAN+rVV10": [0.35, 1.0, 3.3, 4.9, 6.1], "optB88-vdW": [0.44, 1.0, 3.3, 4.9, 6.0], "RPBE": [0.77, 1.07, 2.6, 4.3, 5.5], "bonds_at_the_saddle": "C–H 1.63 Å", "log10_prefactor": 13.7}, {"step": "N(CH3)2* → CH3NCH2* + H*", "times": "3", "values": "as above"}, {"step": "CH3NCH2* → CH3NCH* + H*", "times": "3", "values": "as above"}, {"step": "CH3NCH* → CH3N* + CH*", "times": "3", "values": "as above"}, {"step": "CH3N* → CH2N* + H*", "times": "3", "values": "as above"}, {"step": "CH2N* → HCN* + H*", "times": "3", "values": "as above"}, {"step": "HCN* → HCN(g)", "times": "3", "values": "as above"}, {"step": "2 CH* → C2H2*", "times": "3/2", "rev-vdW-DF2": [-0.03, 1.25, -0.3, 2.0, 3.6], "r²SCAN+rVV10": [0.04, 1.36, -1.5, 1.1, 2.8], "optB88-vdW": [0.06, 1.3, -0.9, 1.5, 3.2], "RPBE": [0.01, 1.3, -0.9, 1.6, 3.3], "bonds_at_the_saddle": "C–C 2.31 Å", "log10_prefactor": 13.0}, {"step": "C2H2* → CHC* + H*", "times": "3/2", "rev-vdW-DF2": [0.55, 1.28, 1.8, 3.9, 5.4], "r²SCAN+rVV10": [0.55, 1.44, 0.1, 2.5, 4.2], "optB88-vdW": [0.54, 1.22, 2.5, 4.5, 5.9], "RPBE": [0.58, 1.33, 1.2, 3.4, 5.0], "bonds_at_the_saddle": "C–H 2.06 Å", "log10_prefactor": 15.2}, {"step": "CHC* → C2* + H*", "times": "3/2", "values": "as above"}, {"step": "2 H* → H2*", "times": "8", "values": "as above"}, {"step": "H2* → H2(g)", "times": "8", "values": "as above"}]}, "by_thermodynamics": {"about": "Each reactant's most favourable overall reaction by itself or with the film, whatever its rate, among the calculated solids and this network's gases, by rev-vdW-DF2's free energy at 300 °C.", "Hf(N(CH3)2)3Cp": {"reaction": "26 HfSi(s) + Hf(N(CH3)2)3Cp(g) → 13 HfSi2(s) + 11 HfC(s) + 3 HfN(s) + 23/2 H2(g)", "electronic energy, and free energy at 200, 300 and 400 °C with each gas at 1 bar, in eV": {"rev-vdW-DF2": [-9.25, -17.76, -18.91, -20.13], "r²SCAN+rVV10": [-8.19, -16.69, -17.85, -19.06], "optB88-vdW": [-10.23, -18.73, -19.89, -21.1], "RPBE": [-3.2, -11.7, -12.86, -14.07]}, "agreement": "The functionals agree on the sign at 300 °C, where they differ by up to 7.03 eV, or 40% of its mean size."}, "SiH3N(CH3)2": {"reaction": "7 HfSi(s) + SiH3N(CH3)2(g) → 4 HfSi2(s) + 2 HfC(s) + HfN(s) + 9/2 H2(g)", "electronic energy, and free energy at 200, 300 and 400 °C with each gas at 1 bar, in eV": {"rev-vdW-DF2": [-2.28, -4.82, -5.18, -5.56], "r²SCAN+rVV10": [-1.86, -4.4, -4.76, -5.14], "optB88-vdW": [-2.41, -4.95, -5.31, -5.69], "RPBE": [-0.63, -3.18, -3.54, -3.92]}, "agreement": "The functionals agree on the sign at 300 °C, where they differ by up to 1.77 eV, or 38% of its mean size."}}, "decomposition_in_the_gas": {"method": "Single points in Gaussian bases in our DFT code, on PBE0-D3(BJ) structures, for the single steps that a search with the learned potential OrbMol-v2 found likeliest. Saddles have transition-state theory's rates, and bonds that break without one a ceiling, from rejoining at every collision. The rates are for 10 Pa of the vapour in 100 Pa of N2, and are forward ones alone, so less is lost where the products rejoin. Surfaces, chains and routes of several steps aren't counted, and can be far faster. Against 5 measured rates of silanes' and aluminium alkyls' eliminations at high pressure, the rates were off by a mean factor of 18.1 in ωB97M-V, 19.8 in PBE0-D3(BJ) and 86.0 in r²SCAN-D4. As free-energy barriers, in ωB97M-V, 8 differences between them of over 0.2 eV (0.68 on average) were 29% off, and 100% had the right sign. So ωB97M-V missed our pass mark (tenfold, with differences under 50% off and 85% right in sign). No transition metal's rate was checked, nor the slowing at low pressure. These rates aren't in the simulation.", "Hf(N(CH3)2)3Cp": {"fastest_at_400_°C": "Hf(N(CH3)2)3Cp → Hf(CH3NCH2)(N(CH3)2)Cp + HN(CH3)2", "log10 of the calculated channels' forward rate per second at 200, 300 and 400 °C": {"ωB97M-V": [-5.3, -1.1, 1.3], "PBE0-D3(BJ)": [-4.9, -0.8, 2.1], "r²SCAN-D4": [-5.4, -1.2, 1.8], "ωB97M(2)": [-5.5, -1.2, 1.6]}}, "SiH3N(CH3)2": {"fastest_at_400_°C": "SiH3N(CH3)2 → SiHN(CH3)2 + H2", "log10 of the calculated channels' forward rate per second at 200, 300 and 400 °C": {"ωB97M-V": [-14.8, -9.8, -6.3], "PBE0-D3(BJ)": [-13.4, -8.7, -5.3], "r²SCAN-D4": [-12.9, -8.3, -4.9], "ωB97M(2)": [-15.8, -10.6, -7.0], "CCSD(T)": [-15.0, -10.0, -6.5]}}}}, "simulated_growth": {"about": "Simulated every 25 °C. Growth is the metal's atoms a nm² in the last cycle, and counts from 0.15. It's unlimited, as in chemical vapour deposition, if it's over 30 or if a dose of the precursor by itself still deposits over a quarter as much after 200 to 1,900 s of it, on the shared steps, which lack any traps or routes that this cycle's add. That deposit may then still be changing, by tenfold or more. What one reactant deposits otherwise is named at about that share, and etching is a net loss of the metal. Such rates assume an endless supply of gas. Self-limited growth needn't be saturated, since the cycle may clear the residues that stop a reactant by itself. A window is where growth is self-limited, the metal's share of the deposit is within 9 at.% of the film's, the precursor doesn't go on depositing with its residues, and no foreign solid is named. One is named only if it's favoured at the end of every dose (in unlimited growth, of the precursor's), among the elements and the incomplete set of compounds, nearly all binary, that were calculated. The face also has to hold over one atom a nm² of each of its foreign elements, even if only in whole ligands, so a solid may be favoured within a window too. Of several, the one that gains most for each of its atoms is named, though another may be more stable. All four functionals put every checked deposition from a halide, a carbonyl or RuO4 too far uphill, by about half of its enthalpy's mean size, so a lack of growth, or etching, may be false even where they agree.", "doubt": "The precursor's carbon has no sink in the model's main runs, so any that stays shuts the face, and limits the growth by assumption. A lack of deposition by the precursor alone, or a window's upper end, is therefore no sign that it's stable. In the other limit, if its carbon can also become graphite with no barrier, which may be too easy, the precursor alone first goes on depositing at 575 °C in rev-vdW-DF2. Only bare C atoms and chains become graphite, so any other fragments can jam the face, and delay that by over 100 K.", "rev-vdW-DF2": {"outcomes": {"50 °C": "no growth of HfSi, with solid SiC favoured", "75 to 275 °C": "no growth of HfSi, with solid Si3N4 favoured", "300 to 500 °C": "no growth of HfSi, with solid SiC favoured", "525 °C": "no growth of HfSi, with solid C favoured", "550 to 650 °C": "no growth of HfSi, with solid SiC favoured"}, "°C": [100, 150, 200, 250, 300, 350, 400], "Hf in a cycle": [0, 0, 0, 0, 0, 0, 0], "Si in a cycle": [0, 0, 0, 0, 0, 0, 0], "Hf from the precursor alone, with no sink for its carbon": [0, 0, 0, 0, 0, 0, 0], "Hf from the precursor alone, if its residues can form solids, and its carbon graphite, with no barrier": [0, 0, 0, 0, 0.0053, 0, 0], "C left in broken ligands by its first dose": [2.0, 2.3, 4.4, 5.0, 7.9, 9.9, 8.7], "at_400_°C_where_the_cycles_give_no_growth": {"left_on_each_nm2": {"Si*": 15, "C2*": 4.0, "Hf(cyclo[CCHCHCHCH])*": 0.64}, "most_limiting_step": "Hf(cyclo[CCHCHCHCH])* → Hf* + cyclo[CCHCHCHCH]*, in the dose and purge of SiH3N(CH3)2. Its barrier on the bare face is 2.68 eV. Made ten times faster both ways, it raises the growth a few cycles later from 1.4e-05 to 7e-05, the most of 2 tried that pile up no residue. Over the last 20 of 200 more cycles the mean growth is 6.9e-05 with that haste, and 1.4e-05 without. It makes a bare adatom, which real growth may not need."}}, "r²SCAN+rVV10": {"outcomes": {"50 to 100 °C": "no growth of HfSi, with solid SiC favoured", "125 to 325 °C": "no growth of HfSi, with solid Si3N4 favoured", "350 to 650 °C": "no growth of HfSi, with solid SiC favoured"}, "°C": [100, 150, 200, 250, 300, 350, 400], "Hf in a cycle": [0, 0, 0, 0, 0, 0, 0], "Si in a cycle": [0, 0, 0, 0, 0, 0, 0], "Hf from the precursor alone, with no sink for its carbon": [0, 0, 0, 0, 0, 0, 0], "Hf from the precursor alone, if its residues can form solids, and its carbon graphite, with no barrier": [0, 0, 0, 0, 0, 0, 0], "C left in broken ligands by its first dose": [0.89, 1.1, 1.7, 4.4, 6.5, 10, 10], "at_400_°C_where_the_cycles_give_no_growth": {"left_on_each_nm2": {"Si*": 15, "C2*": 4.0, "Hf(cyclo[CCHCHCHCH])*": 0.49}, "most_limiting_step": "The face is still slowly filling with C, of which the doses remove less than they bring."}}, "optB88-vdW": {"outcomes": {"50 °C": "no growth of HfSi, with solid SiC favoured", "75 to 250 °C": "no growth of HfSi, with solid Si3N4 favoured", "275 to 650 °C": "no growth of HfSi, with solid SiC favoured"}, "°C": [100, 150, 200, 250, 300, 350, 400], "Hf in a cycle": [0, 0, 0, 0, 0, 0, 0], "Si in a cycle": [0, 0, 0, 0, 0, 0, 0], "Hf from the precursor alone, with no sink for its carbon": [0, 0, 0, 0, 0, 0, 0], "Hf from the precursor alone, if its residues can form solids, and its carbon graphite, with no barrier": [0, 0, 0, 0, 0, 0, 0], "C left in broken ligands by its first dose": [0.99, 1.0, 3.1, 4.7, 12, 13, 12], "at_400_°C_where_the_cycles_give_no_growth": {"left_on_each_nm2": {"Si*": 15, "C2*": 3.6, "Hf(cyclo[CCHCHCHCH])*": 0.44, "C*": 0.077}, "most_limiting_step": "Hf(Cp)* → Hf* + (Cp)*, in the dose and purge of SiH3N(CH3)2. Its barrier on the bare face is 1.99 eV. Made ten times faster both ways, it raises the growth a few cycles later from 0.00013 to 0.00038, the most of 3 tried that pile up no residue. Over the last 20 of 200 more cycles the mean growth is 0.00037 with that haste, and 0.00013 without. It makes a bare adatom, which real growth may not need."}}, "RPBE": {"outcomes": {"50 °C": "no growth of HfSi, with solid SiC favoured", "75 to 650 °C": "no growth of HfSi"}, "°C": [100, 150, 200, 250, 300, 350, 400], "Hf in a cycle": [0, 0, 0, 0, 0, 0, 0], "Si in a cycle": [0, 0, 0, 0, 0, 0, 0], "Hf from the precursor alone, with no sink for its carbon": [0, 0, 0, 0, 0, 0, 0], "Hf from the precursor alone, if its residues can form solids, and its carbon graphite, with no barrier": [0, 0, 0, 0, 0, 0, 0], "C left in broken ligands by its first dose": [0, 0, 0, 0, 0, 0, 0], "at_400_°C_where_the_cycles_give_no_growth": {"left_on_each_nm2": {"Si*": 15}}}, "rev-vdW-DF2, if every adsorbate crowds every other": {"50 to 175 °C": "no growth of HfSi", "200 to 350 °C": "no growth of HfSi, with solid C favoured", "375 to 450 °C": "no growth of HfSi, with solid Si3N4 favoured", "475 to 650 °C": "no growth of HfSi"}}, "one_simulated_cycle": {"about": "Cycle 100 of rev-vdW-DF2's simulation at 400 °C, on each nm². Only the largest amounts are given.", "doses": [{"dose": "Hf(N(CH3)2)3Cp", "gases_given_off_less_taken_up": {}, "left_after_its_purge": {"Si*": 15, "C2*": 4.0, "Hf(cyclo[CCHCHCHCH])*": 0.64}, "change_in_solids": {}}, {"dose": "SiH3N(CH3)2", "gases_given_off_less_taken_up": {}, "left_after_its_purge": {"Si*": 15, "C2*": 4.0, "Hf(cyclo[CCHCHCHCH])*": 0.64}, "change_in_solids": {}}]}, "simulated_window_up_to_400_°C": {"rev-vdW-DF2": "none", "r²SCAN+rVV10": "none", "optB88-vdW": "none", "RPBE": "none", "agreement": "No functional has one.", "rev-vdW-DF2, if every adsorbate crowds every other": "none"}}